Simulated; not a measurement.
{"formula": "Tl2PbPo2", "space_group": "R-3m", "property": "band gap", "method": {"name": "HSE06, without phonons or spin–orbit coupling, but for the values that name the coupling", "program": "dft", "known_error": "In our tests on 56 compounds of Tl, Pb or Bi, HSE06 without spin–orbit coupling missed the measured gap by 0.5 eV on average, and was usually too wide."}, "notes": ["The change that spin–orbit coupling makes to the gap is from HSE06 made self-consistent with it.", "In our tests on 16 gaps under 4 eV, HSE06 with the coupling was 0.2 eV narrower than measured on average, and it can be 1 eV narrower in an ionic crystal.", "Coordinates of k are in the reciprocal axes of the conventional cell.", "The remaining notes are on the crystal's structure and ground state.", "Nearly all the compounds of Po from which the hull is built are copies of like elements' compounds, so a missing competing phase is likelier than usual."], "caution": "Some of these results are doubtful; see the notes after them.", "values": {"band_gap_eV": 0.63, "gap_type": "indirect", "valence_top_at": "zone-boundary point k = (0, 0, 1.5)", "conduction_bottom_at": "zone-boundary point k = (0, 0.5, 1)", "least_direct_gap_eV": 0.92, "least_direct_gap_at": "zone-boundary point k = (0, 0, 1.5)", "band_gap_with_spin_orbit_eV": 0.0}, "structure": {"cell": {"a": 4.791, "c": 27.035}, "sites": [["Tl", "6c", 0, 0, 0.2013], ["Pb", "3a", 0, 0, 0], ["Po", "6c", 0, 0, 0.4013]], "relaxed_in": "r²SCAN+rVV10", "starting_structure": "a guess, made by putting other elements into another crystal's structure, with its cell estimated from like compounds, by learned potentials and a fit to DFT's volumes"}, "ground_state": {"method": "r²SCAN+rVV10", "program": "dft", "energy_above_hull_meV_per_atom": 35, "band_gap_eV": 0.54, "band_gap_with_spin_orbit_eV": 0.0, "magnetic_order": "none"}, "notes_on_the_results": {"notes": ["With the coupling, any gap is under 0.05 eV.", "The remaining notes are on the crystal's structure and ground state.", "The crystal's relaxation began in space group C2/m with 5 atoms in the primitive cell, and ended within 0.03 Å of the higher symmetry of space group R-3m.", "Spin–orbit coupling takes the ground state's density of states at the Fermi level from 0.00 to 0.03 per eV per atom."]}, "run_times": {"this_property": ["HSE06 single point with band energies, 2 runs (5 atoms, bands at 8 k-points): 28 s (64 k-points) and 37 s (100 k-points) on 16 vCPUs (Intel Xeon).", "HSE06+SOC single point with band energies (5 atoms, 64 k-points, bands at 2 k-points): 5.0 min on 16 vCPUs (AMD EPYC).", "Together these used 98 vCPU-minutes."]}}